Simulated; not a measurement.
{"material": "amorphous Al₀.₈Ge₀.₂O₁.₁₆N₀.₂₉ on GaN", "family": "amorphous insulators on GaN and silicon carbide", "design": {"channel": "GaN", "host": "Al", "guest": "Ge", "share": 0.2, "nitrogen": 0.2}, "what": "one cell of amorphous Al₀.₈Ge₀.₂O₁.₁₆N₀.₂₉", "formula": "Al41Ge10N15O59", "method": "Quenched from the melt with the learned potential PET-MAD, which also gave the vibrations, and relaxed with its cell in r²SCAN (our DFT code). The gap with vibrations is from one snapshot, so its difference from the gap at rest is noisy. A gap is at Γ. It passes over one filled level for every 20 anions, and up to as many empty ones that are spread over fewer than ten atoms. The optical permittivity is from r²SCAN in VASP.", "check_against_measurements": {"summary": "Barriers for holes were compared with 18 photoemission values from three groups, mostly of simple oxides on GaN. A change of insulator within one group's values was 0.63 eV off, against 1.03 eV for predicting no change, but among the metal oxides alone it was hardly better than predicting no change. Barriers for electrons failed the same check (1.6 eV off, no better than no change), and oxynitrides, the interface's own dipole and the other properties are unchecked.", "properties": {"barrier for holes": {"bar": "missed, with an error in a change of 0.63 eV, where 0.5 was allowed and predicting no change gives 1.03", "least_change_taken_as_resolved": "0.65 eV"}}, "failed": {"barrier for electrons": "an error in a change of 1.63 eV, against a bar of 0.50 and 1.60 for predicting no change"}}, "known_limit": "Against 12 measured cases on GaN and SiC, ten of this method's conduction edges were within about 0.8 eV, as often high as low. MgO's was about 3 eV too low, and that of an oxide of Al and Ti 1.5 eV too high. So a change in the barrier for electrons between insulators was no better than predicting none.", "caveats": ["By our own rule, a cell is partly crystallised if its cations' strongest Bragg peak is over half a perfect crystal's. Glassy ones have 0.15 to 0.4 of it, and some lie between.", "The hybrid's gaps of these glasses can miss those of real films by about 2 eV either way. Silica's is 9.9 eV against a measured 8.9 (Afanas'ev and Stesmans, 2000), and MgO's barriers on GaN are 2.3 eV for holes and 0.1 for electrons, against a measured 1.2 and 2.8 (Supardan and colleagues, 2019)."], "quench_ps": 14.4, "partly_crystallised": false, "gap_ev": {"r2scan": 3.08, "hse06": 4.106, "dielectric_dependent_pbe0": 5.645, "dielectric_dependent_pbe0_with_vibrations": 5.42}, "cations": {"Al": {"anions_around": 4.195, "median_bond_angstrom": 1.806}, "Ge": {"anions_around": 4.0, "median_bond_angstrom": 1.804}}, "largest_force_left_ev_angstrom": 0.042, "structure_from_learned_potential": {"lattice_angstrom": [[11.625, 0.0, 0.0], [0.0, 11.625, 0.0], [0.0, 0.0, 11.625]], "sites_fractional": [["Al", 0.4884, 0.0282, 0.2933], ["O", 0.6955, 0.8156, 0.9168], ["O", 0.4353, 0.1247, 0.5598], ["O", 0.1996, 0.7399, 0.4133], ["Al", 0.2004, 0.5793, 0.669], ["N", 0.3963, 0.1546, 0.3119], ["O", 0.0835, 0.6422, 0.5963], ["Al", 0.4352, 0.126, 0.9592], ["Ge", 0.8044, 0.6427, 0.597], ["Ge", 0.7861, 0.3787, 0.2396], ["Al", 0.6052, 0.7151, 0.9916], ["O", 0.7205, 0.0148, 0.7767], ["O", 0.4933, 0.5265, 0.4404], ["Al", 0.2536, 0.0002, 0.1632], ["N", 0.3205, 0.5243, 0.9737], ["Al", 0.2105, 0.612, 0.8974], ["O", 0.1173, 0.5479, 0.7972], ["N", 0.2907, 0.0618, 0.9959], ["O", 0.2895, 0.2854, 0.0862], ["O", 0.7934, 0.9183, 0.4453], ["N", 0.6922, 0.1234, 0.5273], ["Al", 0.0459, 0.7074, 0.4675], ["O", 0.2877, 0.9429, 0.5115], ["Ge", 0.6906, 0.1391, 0.6799], ["O", 0.2172, 0.1957, 0.6253], ["Al", 0.8181, 0.7668, 0.8363], ["O", 0.1222, 0.706, 0.972], ["O", 0.5244, 0.9485, 0.4289], ["Al", 0.6684, 0.9702, 0.9186], ["O", 0.1448, 0.116, 0.1574], ["Al", 0.7631, 0.9991, 0.1939], ["Al", 0.4143, 0.7572, 0.7868], ["O", 0.3695, 0.8458, 0.9031], ["Al", 0.4421, 0.2232, 0.4484], ["Al", 0.1795, 0.8886, 0.4176], ["O", 0.8816, 0.7091, 0.4818], ["Al", 0.8777, 0.0358, 0.7553], ["Al", 0.9572, 0.58, 0.258], ["O", 0.501, 0.21, 0.0714], ["O", 0.9616, 0.3391, 0.5519], ["Al", 0.5088, 0.3196, 0.801], ["Al", 0.9731, 0.2631, 0.4194], ["Al", 0.6972, 0.6302, 0.2194], ["O", 0.2981, 0.6566, 0.7796], ["O", 0.6461, 0.044, 0.281], ["Al", 0.2791, 0.9618, 0.8697], ["O", 0.2493, 0.8508, 0.1097], ["Al", 0.0438, 0.069, 0.2628], ["O", 0.157, 0.4381, 0.6072], ["Al", 0.4009, 0.8682, 0.0577], ["O", 0.9884, 0.1029, 0.4043], ["O", 0.9072, 0.0754, 0.1882], ["N", 0.1261, 0.314, 0.391], ["O", 0.1587, 0.9629, 0.2895], ["Ge", 0.0336, 0.9348, 0.893], ["O", 0.8988, 0.6485, 0.8886], ["Al", 0.7957, 0.7832, 0.355], ["O", 0.0186, 0.6846, 0.1556], ["Al", 0.5357, 0.4315, 0.3276], ["O", 0.8971, 0.5281, 0.6542], ["O", 0.3085, 0.0472, 0.7491], ["O", 0.6681, 0.6114, 0.5479], ["Al", 0.0204, 0.4903, 0.5511], ["O", 0.6813, 0.619, 0.0735], ["Al", 0.9325, 0.9778, 0.4915], ["N", 0.5516, 0.4096, 0.9265], ["Al", 0.2662, 0.1924, 0.7727], ["Al", 0.3073, 0.068, 0.5985], ["O", 0.0137, 0.4958, 0.9792], ["O", 0.6698, 0.4872, 0.2756], ["O", 0.3911, 0.2352, 0.8489], ["O", 0.6452, 0.722, 0.3357], ["N", 0.8214, 0.2896, 0.3619], ["O", 0.8025, 0.8641, 0.2288], ["O", 0.5959, 0.2123, 0.7624], ["N", 0.4518, 0.4048, 0.1844], ["O", 0.4082, 0.9666, 0.1811], ["N", 0.9584, 0.0897, 0.8917], ["O", 0.1584, 0.2245, 0.8699], ["O", 0.1527, 0.9027, 0.8169], ["O", 0.9062, 0.8888, 0.8231], ["Ge", 0.7038, 0.2728, 0.468], ["Al", 0.3146, 0.6428, 0.4353], ["N", 0.5682, 0.3044, 0.4062], ["Ge", 0.4508, 0.5207, 0.8849], ["Al", 0.8622, 0.3287, 0.6683], ["Al", 0.2051, 0.3173, 0.5302], ["O", 0.2883, 0.5231, 0.3495], ["O", 0.7016, 0.3199, 0.1232], ["O", 0.5158, 0.659, 0.865], ["Ge", 0.5656, 0.3554, 0.0708], ["Ge", 0.0012, 0.2439, 0.88], ["O", 0.5283, 0.0111, 0.943], ["O", 0.7721, 0.7382, 0.7023], ["O", 0.0379, 0.2656, 0.0324], ["O", 0.3572, 0.3414, 0.5142], ["O", 0.5102, 0.7769, 0.0829], ["O", 0.4514, 0.4449, 0.7273], ["O", 0.7284, 0.3477, 0.5995], ["O", 0.4503, 0.833, 0.6656], ["O", 0.9499, 0.0081, 0.6312], ["Al", 0.0287, 0.4033, 0.096], ["Al", 0.9717, 0.5107, 0.8258], ["O", 0.8328, 0.6532, 0.2775], ["N", 0.9141, 0.4449, 0.1899], ["Al", 0.1104, 0.7982, 0.0943], ["N", 0.9367, 0.3587, 0.8053], ["Al", 0.4303, 0.871, 0.5235], ["O", 0.4352, 0.7387, 0.4469], ["Al", 0.913, 0.0358, 0.0412], ["Al", 0.9882, 0.6384, 0.0119], ["Al", 0.4214, 0.4676, 0.5688], ["Al", 0.1849, 0.188, 0.0275], ["N", 0.0142, 0.9123, 0.0433], ["N", 0.0376, 0.5539, 0.3927], ["O", 0.0341, 0.867, 0.4562], ["O", 0.3244, 0.5833, 0.5763], ["O", 0.7597, 0.0154, 0.0371], ["Al", 0.4005, 0.2427, 0.1879], ["N", 0.1602, 0.4589, 0.1696], ["Ge", 0.3029, 0.443, 0.1081], ["O", 0.8338, 0.1823, 0.7124], ["Al", 0.6684, 0.0038, 0.4325], ["Al", 0.5691, 0.6599, 0.4488], ["Ge", 0.1535, 0.4565, 0.3287]]}, "structure_after_r2scan": {"lattice_angstrom": [[11.546, 0.081, -0.151], [0.081, 11.794, 0.186], [-0.151, 0.186, 11.527]], "sites_fractional": [["Al", 0.4859, 0.0241, 0.295], ["O", 0.6906, 0.8175, 0.9115], ["O", 0.4404, 0.1227, 0.5622], ["O", 0.1987, 0.7429, 0.4127], ["Al", 0.2025, 0.5771, 0.669], ["N", 0.3934, 0.1487, 0.3138], ["O", 0.0844, 0.6409, 0.5936], ["Al", 0.4346, 0.1249, 0.9653], ["Ge", 0.8083, 0.6514, 0.5975], ["Ge", 0.7869, 0.3808, 0.2379], ["Al", 0.6069, 0.7133, 0.9894], ["O", 0.7182, 0.0178, 0.7736], ["O", 0.4982, 0.5245, 0.4419], ["Al", 0.2504, 0.9955, 0.1608], ["N", 0.3207, 0.5243, 0.9714], ["Al", 0.2071, 0.6132, 0.8955], ["O", 0.117, 0.5456, 0.7957], ["N", 0.2893, 0.062, 0.0006], ["O", 0.2873, 0.2858, 0.0845], ["O", 0.7969, 0.9196, 0.4419], ["N", 0.6923, 0.1235, 0.5247], ["Al", 0.0464, 0.7094, 0.4638], ["O", 0.2909, 0.9432, 0.5155], ["Ge", 0.6862, 0.1428, 0.677], ["O", 0.2203, 0.1937, 0.6242], ["Al", 0.8162, 0.7742, 0.8317], ["O", 0.1193, 0.7054, 0.9692], ["O", 0.5275, 0.9448, 0.4333], ["Al", 0.6665, 0.9712, 0.9148], ["O", 0.1432, 0.1154, 0.1572], ["Al", 0.7592, 0.0005, 0.1927], ["Al", 0.4102, 0.7583, 0.7931], ["O", 0.3709, 0.8423, 0.9137], ["Al", 0.4436, 0.2205, 0.4475], ["Al", 0.1805, 0.8896, 0.4225], ["O", 0.8824, 0.7115, 0.4772], ["Al", 0.8764, 0.0388, 0.7548], ["Al", 0.9543, 0.5803, 0.2555], ["O", 0.5011, 0.2071, 0.0774], ["O", 0.9626, 0.3434, 0.5515], ["Al", 0.5063, 0.3193, 0.8044], ["Al", 0.9777, 0.2651, 0.4209], ["Al", 0.695, 0.631, 0.217], ["O", 0.2938, 0.6612, 0.7783], ["O", 0.6432, 0.0437, 0.2803], ["Al", 0.2837, 0.9625, 0.8771], ["O", 0.2477, 0.8418, 0.1173], ["Al", 0.0452, 0.0691, 0.2642], ["O", 0.1614, 0.4372, 0.6088], ["Al", 0.3977, 0.8484, 0.0742], ["O", 0.9946, 0.1053, 0.4059], ["O", 0.9052, 0.0706, 0.1899], ["N", 0.1287, 0.3188, 0.3926], ["O", 0.1603, 0.9621, 0.2908], ["Ge", 0.0357, 0.9396, 0.8968], ["O", 0.8942, 0.6512, 0.8812], ["Al", 0.7932, 0.7831, 0.3517], ["O", 0.0156, 0.6802, 0.1506], ["Al", 0.5346, 0.4333, 0.3259], ["O", 0.8995, 0.5339, 0.6543], ["O", 0.3135, 0.0471, 0.7544], ["O", 0.6697, 0.6162, 0.5556], ["Al", 0.0222, 0.4913, 0.55], ["O", 0.6911, 0.618, 0.0689], ["Al", 0.9345, 0.9786, 0.4929], ["N", 0.5504, 0.4069, 0.9287], ["Al", 0.2646, 0.1891, 0.7746], ["Al", 0.3133, 0.0665, 0.602], ["O", 0.0109, 0.4966, 0.9751], ["O", 0.6689, 0.4875, 0.2727], ["O", 0.3902, 0.2341, 0.8511], ["O", 0.643, 0.7187, 0.3339], ["N", 0.8245, 0.2883, 0.3603], ["O", 0.7948, 0.8638, 0.224], ["O", 0.5981, 0.2217, 0.7581], ["N", 0.4495, 0.4009, 0.1838], ["O", 0.4077, 0.9553, 0.186], ["N", 0.9577, 0.0916, 0.8937], ["O", 0.1551, 0.2234, 0.8678], ["O", 0.1546, 0.9098, 0.8212], ["O", 0.9045, 0.8944, 0.8296], ["Ge", 0.7046, 0.2705, 0.4613], ["Al", 0.3139, 0.6455, 0.4345], ["N", 0.5665, 0.3007, 0.3964], ["Ge", 0.4503, 0.5191, 0.8836], ["Al", 0.86, 0.328, 0.6641], ["Al", 0.2095, 0.3188, 0.5327], ["O", 0.2897, 0.5298, 0.3476], ["O", 0.7025, 0.3168, 0.1256], ["O", 0.5146, 0.6564, 0.8665], ["Ge", 0.5634, 0.3508, 0.0741], ["Ge", 0.9972, 0.2447, 0.88], ["O", 0.5287, 0.0169, 0.937], ["O", 0.7817, 0.7572, 0.6903], ["O", 0.0375, 0.2699, 0.0314], ["O", 0.3622, 0.3408, 0.5153], ["O", 0.5124, 0.7595, 0.0903], ["O", 0.4497, 0.4465, 0.7286], ["O", 0.7269, 0.3485, 0.5895], ["O", 0.4505, 0.8332, 0.672], ["O", 0.95, 0.0101, 0.633], ["Al", 0.0276, 0.4042, 0.0948], ["Al", 0.9683, 0.5111, 0.8191], ["O", 0.8313, 0.6547, 0.2763], ["N", 0.9138, 0.4475, 0.1884], ["Al", 0.1082, 0.7919, 0.0942], ["N", 0.9315, 0.3606, 0.8028], ["Al", 0.4334, 0.8675, 0.5267], ["O", 0.4357, 0.738, 0.4502], ["Al", 0.9121, 0.0323, 0.0429], ["Al", 0.9853, 0.6364, 0.0061], ["Al", 0.4222, 0.4666, 0.5684], ["Al", 0.1837, 0.189, 0.0282], ["N", 0.0187, 0.9137, 0.048], ["N", 0.04, 0.5561, 0.391], ["O", 0.0354, 0.8685, 0.4601], ["O", 0.3252, 0.5817, 0.5757], ["O", 0.7579, 0.0154, 0.0341], ["Al", 0.3994, 0.241, 0.1905], ["N", 0.1609, 0.4581, 0.1683], ["Ge", 0.3017, 0.4405, 0.1056], ["O", 0.8322, 0.1837, 0.7092], ["Al", 0.6701, 0.004, 0.4344], ["Al", 0.5698, 0.6578, 0.4492], ["Ge", 0.1556, 0.4604, 0.3279]]}, "run_times": ["r²SCAN and HSE06 on the channel's crystal in our DFT code (4 atoms): 11 s on 16 vCPUs (Intel Xeon).", "melt, quench and vibrations of the glass with PET-MAD, 6 runs (125 atoms): 2,098 to 2,444 s each on 4 vCPUs (AMD EPYC).", "r²SCAN relaxation of the glass in our DFT code, 6 runs (125 atoms): 81 to 798 s each on 16 vCPUs (AMD EPYC, Intel Xeon).", "levels of the glass in our DFT code, once with HSE06 and twice with dielectric-dependent PBE0, 6 runs (125 atoms): 201 to 594 s each on 16 vCPUs (AMD EPYC, Intel Xeon).", "melt and quench of the insulator on the channel with PET-MAD, 10 runs (311 atoms): 897 to 3,128 s each on 16 vCPUs (AMD EPYC, Intel Xeon).", "r²SCAN relaxation of the stack in our DFT code, 10 runs (401 atoms): 257 to 1,066 s each on 16 vCPUs (AMD EPYC, Intel Xeon)."]}